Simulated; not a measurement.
{"formula": "CuMg(SO4)2", "space_group": "P2_1/c", "property": "a calculation that gave no result", "of": {"calculation": "magnetocrystalline anisotropy", "settings": {"functional": "r2SCAN", "self-consistent": false}}, "method": {"name": "magnetocrystalline anisotropy, for the crystal as relaxed in r²SCAN+U (U = 3 eV on Cu)", "program": "dft"}, "notes": ["The remaining notes are on the crystal's structure and ground state.", "In our tests on ten oxides and oxychlorides of divalent Cu, the gap in r²SCAN with a U missed measured ones by 0.4 eV on average, and was from 1.0 too narrow to 0.4 too wide.", "r²SCAN+U can choose the wrong magnetic order, or give one to a crystal that really has none."], "structure": {"cell": {"a": 4.876, "b": 8.424, "c": 7.923, "beta": 121.84}, "sites": [["Cu", "2a", 0, 0, 0], ["Mg", "2d", 0.5, 0, 0.5], ["S", "4e", 0.1872, 0.1823, 0.7274], ["O", "4e", 0.1249, 0.638, 0.9444], ["O", "4e", 0.1922, 0.1382, 0.2444], ["O", "4e", 0.2393, 0.121, 0.9166], ["O", "4e", 0.4552, 0.1298, 0.7074]], "relaxed_in": "r²SCAN+U (U = 3 eV on Cu)", "starting_structure": "a calculated one from the Open Quantum Materials Database"}, "ground_state": {"method": "r²SCAN+U", "program": "dft", "energy_above_hull_meV_per_atom": 0, "magnetic_order": "antiferromagnetic"}, "notes_on_the_results": {"notes": ["The anisotropy is not settled, since second variation couldn't be solved, and self-consistent runs alone aren't made for an order of so low a symmetry. The finest k-mesh has 45 points, with a smearing of 0.05 eV."]}, "run_times": {"this_calculation": ["r²SCAN single point with force-theorem magnetic anisotropy, stopped by an error (24 atoms, 45 k-points, spin-polarised): 40 s on 16 vCPUs (AMD EPYC).", "r²SCAN single point (24 atoms, 45 k-points, spin-polarised): 25 s on 16 vCPUs (AMD EPYC).", "pymatgen, Ewald sums of magnetic dipoles: 1 s on 4 vCPUs (AMD EPYC).", "Together these used 17 vCPU-minutes."]}}